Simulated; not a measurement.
{"formula": "KNa2LiRh2O6", "space_group": "C2/m", "property": "relaxed structure and formation energy", "method": {"name": "r²SCAN", "program": "dft", "known_error": "On oxides and halides in our tests, it missed measured formation enthalpies by 0.07 eV per atom and volumes by 1% on average. Its competing phases and elements may have used any of our builds. Put on one zero, their energies agreed within 0.13 meV per atom in nine of ten, but about one magnetic run in fifty ended in another state."}, "notes": ["A learned potential took the relaxation's first steps, and DFT finished it. No distortion of lower symmetry was looked for, except any that an order of spins or orbitals brings, so the crystal may be unstable against one.", "The hull is built from a list of measured and predicted phases of these elements, in the same method. Most of those were relaxed by a learned potential and then loosely by DFT, which in a few left the potential's cell as it was.", "In our tests the cohesive energies of 22 transition metals missed by 0.4 eV per atom on average, and a compound carries its elements' errors in proportion.", "A label such as O1 counts that element's sites, in the structure's order.", "Our list of phases has no other structure of this formula, so none was compared.", "Its gap is called direct or indirect in the zone of the magnetic cell, which is twice as large as the crystal's primitive cell and folds its bands.", "The calculation leaves out spin–orbit coupling, which is strong on Rh, and can change or remove the moments, and with them the order and any gap.", "r²SCAN can choose the wrong magnetic order, or give one to a crystal that really has none."], "caution": "Some of these results are doubtful; see the notes after them.", "values": {"formation_energy_eV_per_atom": -1.4, "energy_above_hull_meV_per_atom": 32, "cohesive_energy_eV_per_atom": 4.11, "band_gap_eV": 0.11, "gap_is_direct": true, "least_direct_gap_eV": 0.11, "density_g_per_cm3": 4.83, "volume_Å3_per_atom": 11.27, "magnetic_order": "antiferromagnetic", "kind_of_order_is_decided_in_this_method": true, "net_moment_μB_per_formula_unit": 0.0, "dimensions_of_bonding": 3, "is_polar": false, "nearest_neighbours_Å": {"Rh–O": 1.95, "Li–O": 2.01, "Na–O": 2.33, "K–O": 2.52}, "neighbours": {"K": "6 O (2 at 2.52 and 4 at 2.53 Å) [KO₆ octahedron, angles 78 to 102°]", "Na": "6 O (2 at 2.33, 2 at 2.44 and 2 at 2.47 Å) [NaO₆ octahedron, angles 75 to 106°]", "Li": "6 O (2 at 2.01 and 4 at 2.25 Å, the nearest two 180° apart) [LiO₆ octahedron, uneven bonds, angles 79 to 101°]", "Rh": "6 O (2 at 1.95, 2 at 2.06 and 2 at 2.07 Å) [RhO₆ octahedron, angles 80 to 101°]", "O1": "1 Li at 2.01 Å, 2 Rh at 2.07 Å, 2 Na at 2.44 Å and 1 K at 2.52 Å", "O2": "2 Rh at 1.95 and 2.06 Å, 1 Li at 2.25 Å, 2 Na at 2.33 and 2.47 Å and 1 K at 2.53 Å"}, "shortest_distances_of_other_pairs_Å": {"Na–Na": 2.94, "K–Na": 3.06, "Rh–Rh": 3.07, "Li–Rh": 3.07, "Na–Li": 3.21, "K–Li": 3.24, "Na–Rh": 3.24, "K–Rh": 3.27}, "lowest_mixture_of_other_formulas": [{"formula": "Na4LiRh3O8", "space_group": "R-3m", "share_of_atoms": 0.333, "formation_energy_eV_per_atom": -1.446, "structure_is_from": "Alexandria"}, {"formula": "Na3LiRh2O6", "space_group": "C2/m", "share_of_atoms": 0.333, "formation_energy_eV_per_atom": -1.459, "structure_is_from": "OQMD"}, {"formula": "K3Rh2O6", "space_group": "R-3", "share_of_atoms": 0.153, "formation_energy_eV_per_atom": -1.263, "structure_is_by_analogy": true}, {"formula": "K3LiRhO4", "space_group": "C2/c", "share_of_atoms": 0.125, "formation_energy_eV_per_atom": -1.456, "structure_is_from": "OQMD"}, {"formula": "Li3RhO4", "space_group": "C2/m", "share_of_atoms": 0.056, "formation_energy_eV_per_atom": -1.613, "structure_is_from": "OQMD"}], "energy_above_that_mixture_meV_per_atom": 32}, "structure": {"cell": {"a": 5.361, "b": 9.312, "c": 5.713, "beta": 108.44}, "sites": [["K", "2a", 0, 0, 0], ["Na", "4g", 0, 0.3419, 0], ["Li", "2d", 0, 0.5, 0.5], ["Rh", "4h", 0, 0.17, 0.5], ["O", "4i", 0.2312, 0, 0.6777], ["O", "8j", 0.2416, 0.3127, 0.6994]], "relaxed_in": "r²SCAN", "before_relaxation": {"source": "a calculated one from the Open Quantum Materials Database", "space_group": "C2/m", "cell": {"a": 5.326, "b": 9.428, "c": 5.765, "beta": 108.94}, "sites": [["K", "2a", 0, 0, 0], ["Na", "4g", 0, 0.3396, 0], ["Li", "2d", 0, 0.5, 0.5], ["Rh", "4h", 0, 0.1664, 0.5], ["O", "4i", 0.2307, 0, 0.685], ["O", "8j", 0.246, 0.3152, 0.6995]]}}, "notes_on_the_results": {"notes": ["Through its 6 O, Na shares edges with 3 Na, 2 Li and 4 Rh, and corners with 2 Li and 4 Rh. Through its 6 O, Li shares edges with 4 Na and 6 Rh, and corners with 4 Na. Through its 6 O, Rh shares edges with 4 Na, 3 Li and 3 Rh, and corners with 4 Na. That count leaves out K.", "The formation energy is relative to bcc K, bcc Na, bcc Li, fcc Rh and O₂ molecules.", "Without a U, the gap in r²SCAN of a compound with moments on an open d shell can be several times too narrow."]}, "run_times": {"relaxation_and_ground_state": ["The learned potential PET-MAD, first guess at the structure, which DFT may not use (12 atoms): 8 s on 4 vCPUs (AMD EPYC).", "r²SCAN single point, 2 runs (12 atoms): 8 s (200 k-points, light settings) and 13 s (80 k-points, spin-polarised) on 4 vCPUs (Intel Xeon).", "r²SCAN single point, 24 runs (spin-polarised): from 7 s (24 atoms, 120 k-points, light settings) to 46 s (48 atoms, 60 k-points, light settings) on 16 vCPUs, summing to 7.2 min.", "r²SCAN relaxation, 7 runs (spin-polarised): from 18 s (12 atoms, 294 k-points, 8 steps) to 43 s (24 atoms, 168 k-points, 6 steps) on 16 vCPUs, summing to 3.5 min.", "r²SCAN single point with band energies, 2 runs (24 atoms, 144 k-points, spin-polarised): 17 s (bands at 5 k-points) and 40 s (bands at 149 k-points) on 16 vCPUs (Intel Xeon).", "Together these used 3.1 vCPU-hours."]}}